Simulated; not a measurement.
{"formula": "La3Zn3Ga2", "space_group": "Cmcm", "property": "plasma frequency and Fermi velocity", "method": {"name": "r²SCAN", "program": "The DFT code and BoltzTraP2 26.3.1", "known_error": "In our tests on 28 metals, its plasma frequencies missed the measured ones by 13% in the median and were mostly too high, most of all in the magnets Fe and FeSn, at 1.7 and 2.6 times the measured."}, "notes": ["BoltzTraP2 interpolated the bands from 274 irreducible k-points. The sums over the Fermi surface are at 300 K, without spin–orbit coupling. The plasma frequency is Drude's, unscreened. All electrons are taken to have one mean free path λ, which isn't calculated. Correlations that make electrons heavier are left out."], "structure": {"cell": {"a": 4.591, "b": 10.87, "c": 15.211}, "sites": [["La", "4c", 0, 0.1091, 0.25], ["La", "8f", 0, 0.3966, 0.1035], ["Zn", "4c", 0, 0.8154, 0.25], ["Zn", "8f", 0, 0.1153, 0.0347], ["Ga", "8f", 0, 0.3036, 0.6009]], "relaxed_in": "r²SCAN", "starting_structure": "a calculated one from the Alexandria database"}, "values": {"plasma_frequency_eV": 2.38, "rms_fermi_velocity_1e5_m_per_s": 2.91, "resistivity_times_mean_free_path_1e-16_ohm_m2": 27.3, "lowest_plasma_frequency_eV": 2.18, "highest_plasma_frequency_eV": 2.66, "resistivity_times_mean_free_path_along_best_axis_1e-16_ohm_m2": 24.8, "resistivity_times_mean_free_path_along_worst_axis_1e-16_ohm_m2": 29.5}, "ground_state": {"method": "r²SCAN", "program": "dft", "energy_above_hull_meV_per_atom": 26, "magnetic_order": "none"}, "notes_on_the_results": {"notes": ["The plasma frequency is 2.66 eV along c, 2.29 along a and 2.18 along b, with a root mean square of 2.38. On their own k-mesh, these sums have 0.61 states per eV and atom at the Fermi level.", "The resistivity times λ is 24.8 × 10⁻¹⁶ Ω m² along c, 28.1 along a and 29.5 along b, with a harmonic mean of 27.3."]}, "run_times": {"this_property": ["r²SCAN single point with band energies, 5 runs (16 atoms, 120 k-points): from 16 s (bands at 50 k-points) to 66 s (bands at 320 k-points) on 16 vCPUs (AMD EPYC), summing to 3.7 min.", "BoltzTraP2, band interpolation and Boltzmann transport, 3 runs (16 atoms): from 2 s (10 bands, 50 irreducible k-points) to 4 s (12 bands, 274 irreducible k-points) on 4 vCPUs (AMD EPYC), summing to 9 s.", "Together these used 60 vCPU-minutes."]}}